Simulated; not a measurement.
{"formula": "Li3Y2USe6", "space_group": "C2/m", "property": "electric field gradients and quadrupole couplings", "method": {"name": "r²SCAN", "program": "dft", "known_error": "In our tests on 74 crystals, none a known magnet or with a U, 83 quadrupole couplings lay typically 10% from the measured ones, but small ones can be far off, and in four salts with nearly degenerate d orbitals Fe's Mössbauer splittings were mostly 1.6 to 3 times too large."}, "notes": ["The gradients are for atoms at rest. Vzz is the tensor's principal value of largest size. A coupling is the size of eQVzz/h, for the isotope's tabulated quadrupole moment Q (Stone, IAEA, INDC(NDS)-0833, 2021). A site's number counts its element's sites in the structure's order.", "Spin–orbit coupling is left out, which can move the gradients at and beside U. In our tests it moved some heavy elements' by next to nothing, and Bi's in Bi₂Se₃ by over half.", "The gradients are those of the magnetic state, whose order, uneven filling of the orbitals or slight distortion can give a site a gradient or an asymmetry that the structure's symmetry forbids. Where it makes a site's atoms differ, the largest is given. An NQR line leaves out the hyperfine field of that order, which would split it.", "The remaining notes are on the crystal's structure and ground state.", "A partly filled 5f shell has several states in r²SCAN, and a calculation can end in one that is up to 0.1 eV per atom above the lowest, with another gap and another ranking of the magnetic orders.", "The ground state's moments on uranium are the spins alone, without the orbital moments that spin–orbit coupling brings. The real moments on uranium, and their order, may be quite different, or they may vanish.", "r²SCAN puts the filled 5f levels of uranium too high and the empty ones too low, so the real gap may be much wider than r²SCAN's.", "The ground state's two gaps alone don't show whether spin–orbit coupling has inverted the bands.", "r²SCAN can choose the wrong magnetic order, or give one to a crystal that really has none."], "structure": {"cell": {"a": 7.113, "b": 12.325, "c": 6.929, "beta": 109.95}, "sites": [["Li", "2a", 0, 0, 0], ["Li", "4g", 0, 0.3299, 0], ["Y", "4h", 0, 0.1664, 0.5], ["U", "2d", 0, 0.5, 0.5], ["Se", "4i", 0.2438, 0, 0.7549], ["Se", "8j", 0.2454, 0.1705, 0.2466]], "relaxed_in": "r²SCAN", "starting_structure": "a calculated one from the Alexandria database"}, "values": {"sites": {"Li1": {"Vzz_1e21_V_per_m2": -0.03, "asymmetry": 0.73, "Vzz_axis": "towards a neighbouring Se", "isotope": "7Li", "quadrupole_coupling_size_MHz": 0.029, "highest_NQR_line_MHz": 0.016}, "Li2": {"Vzz_1e21_V_per_m2": 0.018, "asymmetry": 0.12, "Vzz_axis": "at 71° to its shortest bond (to Se)", "isotope": "7Li", "quadrupole_coupling_size_MHz": 0.017, "highest_NQR_line_MHz": 0.009}, "Y": {"Vzz_1e21_V_per_m2": 0.39, "asymmetry": 0.21}, "U": {"Vzz_1e21_V_per_m2": null}, "Se1": {"Vzz_1e21_V_per_m2": -2.06, "asymmetry": 0.38}, "Se2": {"Vzz_1e21_V_per_m2": -2.11, "asymmetry": 0.52}}}, "ground_state": {"method": "r²SCAN", "program": "dft", "energy_above_hull_meV_per_atom": 14, "magnetic_order": "ferromagnetic"}, "notes_on_the_results": {"notes": ["In 10²¹ V/m², Vzz comes out as +0.5 (asymmetry 0.23) at U. That isn't given as a value, since the f shell may be partly filled, and this calculation can't be relied on for which of its orbitals are filled."]}, "run_times": {"this_property": ["r²SCAN single point with electric field gradients (12 atoms, 180 k-points, spin-polarised): 1.8 min on 16 vCPUs (Intel Xeon)."]}}